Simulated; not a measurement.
{"step": "cyclo[C(CH)CHCHCHCHCH]* → cyclo[C(C)CHCHCHCHCH]* + H*", "face": "Mo(110)", "about": "Part of a network of reactions for the thermal atomic layer deposition of Mo on itself. The slab was cut from the crystal at rev-vdW-DF2's lattice (a = 3.149 Å), and is 6.7 Å thick, with its lowest 50% of atoms held. In rev-vdW-DF2's tests of this slab with Cl, CO and an adatom, a finer k-mesh than the energies' moved an energy of adsorption by up to 0.03 eV (1.5%), a wider cell (where the site was the same) by 0.02 eV (0.8%), and more held layers by 0.02 eV (0.9%), where the percentages are of those energies' mean size. ", "method": "Plane-wave PAW DFT in our DFT code. rev-vdW-DF2 made the structures and vibrations, from starts that learned potentials proposed, and r²SCAN+rVV10, optB88-vdW and RPBE are single points on those structures. optB88-vdW is close kin to rev-vdW-DF2, so their agreement shows little, and RPBE has no dispersion, so it binds large fragments too weakly. A star marks what is adsorbed. Each fragment is alone in its cell on a clean face, where a film that grows is crowded and rough. Energies are electronic, with no zero-point energy unless they say so. The slab is Mo64, with its lowest 32 atoms held, in a cell of 1.12 nm² by 22.5 Å, with a dipole correction. Its k-mesh is 2×2 shifted for structures and 3×3 for energies, which are extrapolated from a Gaussian smearing of 0.2 eV. Each energy had a search for lower electronic states. rev-vdW-DF2's also tested for a magnet, and the other methods have spin only where it found one. Wavenumbers are with the slab held still, so by the reduced mass the stretch of a bond to one of its atoms is too low, by up to about half where that atom is much the lighter. Reactants and products are each at their lowest found, and apart, from runs that aren't among those timed here. Atoms count as bonded within 1.22 times the sum of their covalent radii plus 0.1 Å, and hollows of different stacking aren't told apart.", "search": "The learned potential PET-MAD began 18 scans and 40 guesses with the bonds half made, and refined the lowest, which it also tried at 24 other places. Another learned potential climbed from 32 copies of the lowest tops. DFT tried 3 of the lowest paths, and a lower one may exist. Moves between sites and conformers are taken to be faster than the step. One calculator jumped between all these structures, which is the likely cause of any warning on its trajectory's energy.", "known_errors": ["Against 15 barriers of small molecules on Ru, Rh, Ir and NiAl, derived from measurements (three are those of functionals that match molecular beams, one of them RPBE), the mean absolute error was 0.41 eV (46% of the mean size) in rev-vdW-DF2, 0.50 (55%) in r²SCAN+rVV10, 0.35 (39%) in optB88-vdW and 0.16 (18%) in RPBE. On average rev-vdW-DF2 put the 7 from the gas 0.56 eV (77%) too low, the 5 splittings on the surface 0.29 eV (31%) too low and the 3 recombinations 0.28 eV (22%) too high. In rev-vdW-DF2, 29 differences between them of over 0.2 eV (0.87 on average) were 58% off, and 86% had the right sign. So rev-vdW-DF2 missed our pass mark (0.2 eV and 25%, with differences under 50% off and 85% right in sign). RPBE met it. Trends between faces are barely tested. No measured case had a halogen, a precursor or a large ligand, or was on Mo or a silicide.", "A random 162 steps were searched again on PET-MAD alone, about three times as hard and from another seed. In rev-vdW-DF2 its top was over 0.1 eV lower (about 14% of a typical barrier) in 24, and that much higher in 11. Only 10 of the lower ones were converged saddles that lead to the products, and those were at most 0.5 eV lower.", "As a test of the program alone, VASP made r²SCAN+rVV10 single points on the same structures for 1099 steps of smaller fragments without spin. Its barriers differed from our DFT code's by a mean 0.004 eV (0.6% of their mean size), and by at most 0.03."], "outcome": "The top is a saddle that was converged on DFT's forces, with a negative curvature along its mode. DFT relaxations from its two sides gave the structures before and after it. Those could stop at 0.05 eV/Å, so either may be a shelf and no true minimum.", "top_above_the_reactants_eV": {"rev-vdW-DF2": 0.58, "r²SCAN+rVV10": 0.61, "optB88-vdW": 0.63, "RPBE": 0.61, "range": "0.05 eV, 8% of their mean size (0.05 eV without RPBE)"}, "reaction_energy_eV": {"rev-vdW-DF2": -0.26, "r²SCAN+rVV10": -0.3, "optB88-vdW": -0.24, "RPBE": -0.24, "range": "0.06 eV, 23% of their mean size (0.06 eV without RPBE)", "signs": "agree"}, "rates": {"about": "By transition-state theory, at kT/h over the highest in free energy of the top and the two sides, with no tunnelling, diffusion or count of equivalent paths. Where two fragments meet, a constant is per site, and is to be multiplied by both coverages. The adsorbate's atoms vibrate harmonically on a rigid slab, with imaginary modes and those under 50 cm⁻¹ raised to that, which understates the entropy of what is loosely bound.", "°C": [200, 300, 400], "forward": {"rev-vdW-DF2_zero_point_change_to_the_top_eV": -0.12, "rev-vdW-DF2_prefactor_over_the_top_at_300_°C_per_s": "1.1e+13", "log10_rate_constant_per_s": {"rev-vdW-DF2": [8.1, 9.0, 9.7], "r²SCAN+rVV10": [7.8, 8.8, 9.5], "optB88-vdW": [7.6, 8.6, 9.3], "RPBE": [7.7, 8.7, 9.4], "range": [0.5, 0.4, 0.4], "range_without_RPBE": [0.5, 0.4, 0.4]}}, "backward": {"rev-vdW-DF2_zero_point_change_to_the_top_eV": -0.03, "rev-vdW-DF2_prefactor_over_the_top_at_300_°C_per_s": "1.2e+13", "log10_rate_constant_per_s": {"rev-vdW-DF2": [4.4, 5.9, 7.0], "r²SCAN+rVV10": [3.5, 5.3, 6.5], "optB88-vdW": [4.0, 5.7, 6.8], "RPBE": [4.2, 5.8, 6.9], "range": [0.9, 0.6, 0.5], "range_without_RPBE": [0.9, 0.6, 0.5]}}}, "in_rev-vdW-DF2": {"apart": {"cyclo[C(CH)CHCHCHCHCH]*": "C to 3 Mo; H to 1 Mo; C to 1 Mo (×4); C to 2 Mo (×2)", "cyclo[C(C)CHCHCHCHCH]*": "C to 3 Mo (×2); C to 1 Mo (×3); C to 2 Mo (×2)", "H*": "H to 3 Mo"}, "along_the_path": {"before": {"eV_against_the_top_on_the_structures_mesh": -0.55, "parting_C1–H2_Å": 1.15, "bonded": "C to 3 Mo; H to 1 Mo; C to 1 Mo (×4); C to 2 Mo (×2)"}, "top": {"eV_against_the_top_on_the_structures_mesh": 0.0, "parting_C1–H2_Å": 1.65, "bonded": "C to 3 Mo (×2); H to 1 Mo; C to 1 Mo (×3); C to 2 Mo (×2)"}, "after": {"eV_against_the_top_on_the_structures_mesh": -0.8, "parting_C1–H2_Å": 2.87, "bonded": "C to 3 Mo; H to 3 Mo; C to 1 Mo (×3); C to 2 Mo (×3)"}}, "at_the_top": {"bonds_to_the_slab_Å": {"C1–Mo(s)": [2.1, 2.19, 2.19], "H2–Mo(s)": [1.79], "C3–Mo(s)": [2.13], "C4–Mo(s)": [2.45, 2.47], "C6–Mo(s)": [2.34], "C8–Mo(s)": [2.58, 2.6], "C10–Mo(s)": [2.21], "C12–Mo(s)": [2.42, 2.66, 2.69]}, "own_bonds_Å": {"C1–C3": 1.47, "C3–C4": 1.47, "C4–C6": 1.46, "C6–C8": 1.43, "C8–C10": 1.45, "C3–C12": 1.46, "C10–C12": 1.46}, "bader_charge_e": -1.82, "bader_charges_e": {"C1": -0.7, "C3": -0.11, "C4": -0.25, "C6": -0.17, "C8": -0.16, "C10": -0.19, "C12": -0.23}, "work_function_eV": {"clean": 4.84, "with_it": 4.33}, "d_band_centre_of_the_bonded_atoms_when_clean_eV": -0.21, "largest_move_of_a_slab_atom_Å": 0.19, "wavenumbers_cm-1": "999i 138 166 213 226 280 305 457 471 485 517 544 549 586 668 686 704 785 833 855 877 904 952 988 1058 1101 1125 1166 1274 1300 1307 1356 1381 1694 2791 2817 3061 3067 3078", "structure_Å": "C1 0.00 0.00 1.42; H2 0.54 -1.54 1.63; C3 1.15 0.65 2.06; C4 1.24 2.11 1.98; H5 0.28 2.64 2.18; C6 2.47 2.84 2.26; H7 2.40 3.80 2.76; C8 3.70 2.11 2.34; H9 4.57 2.60 2.78; C10 3.71 0.66 2.32; H11 4.48 0.13 2.89; C12 2.45 -0.03 2.01; H13 2.44 -1.12 2.25; Mo(s) -0.39 -1.70 0.10; Mo(s) -1.41 0.81 0.10; Mo(s) 1.44 0.75 -0.05; Mo(s) 0.40 3.36 0.02; Mo(s) 3.22 3.28 0.09; Mo(s) 4.19 0.76 0.17; Mo(s) 2.42 -1.86 0.05"}}, "run_times": ["a search for a fragment's poses with the learned potential PET-MAD (77 atoms): 588 s on 16 vCPUs (AMD EPYC).", "a search for a step's saddles with the learned potential PET-MAD (77 atoms): 339 s on 16 vCPUs (AMD EPYC).", "rev-vdW-DF2 search for a saddle and its ends in our DFT code, with the learned potential PET-MAD choosing the steps, 2 runs (77 atoms): 635 to 715 s each on 16 vCPUs (AMD EPYC).", "rev-vdW-DF2 relaxation of a slab in our DFT code (64 atoms): 29 s on 16 vCPUs (AMD EPYC).", "rev-vdW-DF2 single point on a slab in our DFT code, with a search for lower electronic states, 3 runs (64 to 77 atoms): 19 to 527 s each on 16 vCPUs (AMD EPYC).", "r²SCAN+rVV10 single point on a slab in our DFT code, with a search for lower electronic states, 2 runs (64 to 77 atoms): 123 to 221 s each on 16 vCPUs (AMD EPYC).", "optB88-vdW single point on a slab in our DFT code, with a search for lower electronic states, 2 runs (64 to 77 atoms): 37 to 70 s each on 16 vCPUs (AMD EPYC).", "RPBE single point on a slab in our DFT code, with a search for lower electronic states, 2 runs (64 to 77 atoms): 32 to 115 s each on 16 vCPUs (AMD EPYC).", "searches for saddles and their ends with a learned potential, and not DFT (77 atoms): 12 s on one shared H100.", "rev-vdW-DF2 force constants of an adsorbate by finite differences in our DFT code, 3 runs (77 atoms): 313 to 771 s each on 16 vCPUs (AMD EPYC)."]}